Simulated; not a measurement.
{"formula": "Cs2AlF6", "space_group": "Fm-3m", "property": "refractive index and optical absorption", "method": {"name": "r²SCAN by independent particles, moved to HSE06's gap, without excitons, local fields, phonons or spin–orbit coupling", "program": "dft", "known_error": "Our tests don't cover a spectrum that fails its checks."}, "notes": ["Optical spectrum by independent particles, in the DFT code with r²SCAN, without excitons, local fields, phonons or spin–orbit coupling. Every transition is moved up by 0.80 eV, which makes the least direct gap 0.94 eV, as in HSE06. That is also its band gap.", "The remaining notes are on the crystal's structure and ground state.", "By the formula's charges, its anions' p bands have holes, which r²SCAN tends to spread too far. A real crystal would probably trap those, on single anions or between two, and so have a wider gap.", "r²SCAN can choose the wrong magnetic order, or give one to a crystal that really has none."], "caution": "Some of these results are doubtful; see the notes after them.", "values": {"refractive_index_at_589_nm": null, "onset_of_direct_absorption_at_1_per_μm_eV": null}, "structure": {"cell": {"a": 8.966}, "sites": [["Cs", "8c", 0.25, 0.25, 0.25], ["Al", "4a", 0, 0, 0], ["F", "24e", 0.2004, 0, 0]], "relaxed_in": "r²SCAN", "starting_structure": "a calculated one, made by putting other elements into a structure from the Materials Project or the Crystallography Open Database and relaxing it with the learned potential PET-OMat"}, "ground_state": {"method": "r²SCAN", "program": "dft", "energy_above_hull_meV_per_atom": 47, "magnetic_order": "ferromagnetic", "kind_of_order_is_decided_in_this_method": false}, "notes_on_the_results": {"notes": ["The unshifted direct gap is under 0.15 eV. The dipoles grow as one over that gap, and a shift doesn't shrink them, so the absorption near the edge can be far too high. So none of the figures in these notes is given as a value.", "The transition across r²SCAN's least direct gap, at L, is forbidden or nearly so: its Kane energy 2|p|²/m is under 0.01 eV. No transition at that point up to 3.0 eV higher has a mean Kane energy of 1 eV.", "Averaged over polarisations, absorption reaches 1 per μm (10⁴ cm⁻¹) at 0.94 eV, which is at the band gap of 0.94 eV, and 10 per μm at 1.19 eV. At 589 nm (2.10 eV) it is 0.11 per μm.", "Up to 8 eV, the mean ε₂, smoothed by 0.1 eV, has peaks of 7.3 at 1.4 eV, 0.20 at 2.5 eV, 1.2 at 3.4 eV and 0.27 at 5.2 eV.", "With the ions held, the mean permittivity is 3.64 in the static limit, for a long-wave index of 1.91 and a birefringence of 0.022. At 589 nm the mean refractive index is 1.07, with a birefringence of 0.306. That photon's energy lies above the direct gap, so the index there is the real part of a complex one, and can change fast with the wavelength. The mean index rises by 0.5623 from 656 to 486 nm, for an Abbe number of 0.1, which doesn't count, since the crystal absorbs at or near those wavelengths.", "Sunlight (AM1.5G) offers 51.4 mA/cm² above the band gap of 0.94 eV, of which a film 500 nm thick on a mirror, with no reflection at its front, absorbs 34.8. With only the radiative loss of a perfect absorber with that gap, the film's efficiency would be 20.7%.", "The shift exceeds the gap that it corrects, so the strength of the absorption near the edge is uncertain. In a magnet one shift for all transitions is crude, and those within an ion's own shell, which colour many such crystals, are missing. Its magnetic order, with its orbitals, has less symmetry than the given structure, and so adds to any difference between polarisations. Domains, or warmth, would average that part out.", "The order of its spins splits polarisations that the given structure makes alike, so the spread of the onsets is unsure, and the birefringence may owe something to that order.", "The remaining notes are on the crystal's structure and ground state.", "The crystal's relaxation began in space group I4/mmm with 9 atoms in the primitive cell, and ended within 0.03 Å of the higher symmetry of space group Fm-3m.", "The magnetic order is undecided, since the lowest states are too close to rank with confidence.", "A distortion to a lower symmetry strains the crystal by up to 1.0% and shifts atoms by up to 0.01 Å, which is averaged out in the structure that is given."]}, "run_times": {"this_property": ["HSE06 single point with band energies, 3 runs (9 atoms, 48 k-points, spin-polarised): from 42 s to 58 s (both of those: bands at 5 k-points) on 16 vCPUs (Intel Xeon), summing to 2.6 min.", "r²SCAN single point with independent-particle optics (9 atoms, 6×6×6 k-mesh, 68 bands, k·p interpolation between the k-points, spin-polarised): 40 s on 16 vCPUs (Intel Xeon).", "r²SCAN single point with independent-particle optics (9 atoms, 6×6×6 k-mesh, 1 k-point for the optics, 12 empty bands, spin-polarised): 24 s on 16 vCPUs (Intel Xeon).", "Together these used 58 vCPU-minutes."]}}